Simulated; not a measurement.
{"formula": "Sn2O(CO3)", "space_group": "P2_12_12_1", "property": "spin–orbit splittings at the band edges", "method": {"name": "r²SCAN with spin–orbit coupling", "program": "dft", "known_error": "In our tests on 11 semiconductors with no atom heavier than tellurium, r²SCAN's split-off energies were typically 5% under the measured ones (in Carrier and Wei, arXiv:cond-mat/0403409), while its gaps are usually too narrow, and its spin splittings have had only one test against measurement (Sakano et al., arXiv:1205.3005)."}, "notes": ["The bands, and so the gap, were made self-consistent with spin–orbit coupling, with no atom moved.", "Coordinates of k are in the reciprocal axes of the conventional cell.", "The remaining notes are on the crystal's structure and ground state.", "The gap in r²SCAN is typically 20 to 30% too narrow, by our tests."], "structure": {"cell": {"a": 5.262, "b": 9.082, "c": 9.61}, "sites": [["Sn", "4a", 0.1719, 0.0988, 0.5003], ["Sn", "4a", 0.1907, 0.6794, 0.7091], ["C", "4a", 0.2611, 0.3567, 0.7382], ["O", "4a", 0.0193, 0.5885, 0.2129], ["O", "4a", 0.0666, 0.4412, 0.752], ["O", "4a", 0.1811, 0.697, 0.9279], ["O", "4a", 0.2327, 0.2162, 0.7499]], "relaxed_in": "r²SCAN", "starting_structure": "a guess, made by putting other elements into another crystal's structure, and relaxing or resizing it with learned potentials"}, "values": {"r²SCAN_gap_without_the_coupling_eV": 3.54, "r²SCAN_gap_with_the_coupling_eV": 3.5, "valence_top_at": "near k = (0, 0.17, 0)", "conduction_bottom_at": "near k = (0.42, 0.33, 0.29)", "valence_spin_splitting_meV": 2, "valence_spin_splitting_coefficient_α_eV_Å": "under 0.05", "conduction_spin_splitting_meV": 33}, "ground_state": {"method": "r²SCAN", "program": "dft", "energy_above_hull_meV_per_atom": 220, "magnetic_order": "none"}, "notes_on_the_results": {"notes": ["Without the coupling, neither edge is a threefold level that lies clear of the other bands, so no split-off energy is given.", "Spins at the valence edge: the band's two branches lie 2.0 meV apart. The edge lies 0.115 Å⁻¹ from Γ, where time reversal makes them meet, and under 1 meV higher than the band there. Near Γ they have no splitting that is linear in k, or one with a coefficient under 0.05 eV Å. The fit gives about 0.017, which is too small to be resolved here.", "Spins at the conduction edge: the band's two branches lie 33 meV apart. The edge is a valley away from the k-points at which time reversal makes them meet, so it has no linear coefficient."]}, "run_times": {"this_property": ["r²SCAN+SOC single point with band energies (28 atoms, 24 k-points, with a search for the band edges over many further k-points): 94 s on 16 vCPUs (AMD EPYC)."]}}